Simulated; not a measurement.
{"material": "amorphous Sr₀.₉Nb₀.₁O₁.₁₅ on GaP", "family": "amorphous insulators on silicon, germanium and other cubic channels", "design": {"channel": "GaP", "host": "Sr", "guest": "Nb", "share": 0.1, "nitrogen": 0}, "what": "one periodic stack of amorphous Sr₀.₉Nb₀.₁O₁.₁₅ and GaP(001), with two interfaces", "formula": "Ga48Nb6Sr49O76P40", "method": "A stack is periodic, with two abrupt interfaces on GaP(001), and has no native oxide, interlayer, hydrogen or fixed charge. Both of the channel's faces end in Ga. The insulator has just enough extra anions to take the electrons of the faces' cut bonds. The insulator was melted and quenched between the faces by the learned potential PET-MAD, with every mass set to 25 u, under restraints that keep the channel whole, its back bonds free of anions, the anions apart and the film unpolarised. Then r²SCAN relaxed it for up to about eight steps at one k-point, with the channel's inner planes held, and lined up the two sides by the potentials at their atoms. The insulator's edges are medians over 6 cells of the glass alone, which PET-MAD quenched and r²SCAN relaxed. They are from PBE0 with 1/ε∞ of exact exchange, in one snapshot of PET-MAD's zero-point and 300 K vibrations. The channel's edges are HSE06's at r²SCAN's lattice, with the valence edge raised as spin–orbit coupling raises r²SCAN's. The code is our DFT code, but for the channel's lattice and spin–orbit shift and the glass's ε∞, which are VASP's.", "check_against_measurements": {"summary": "This method failed its check, against internal photoemission from one group on 12 channels and photoemission from seven groups on silicon. Between channels, a change in the insulator's conduction edge over the channel's valence edge was 0.68 eV off (root mean square), where 0.5 was allowed and predicting no change gives 0.70. A change of insulator was 0.69 eV off for electrons, against 0.64, and 0.87 for holes, against 0.92. Without silica, both were about twice as far off as predicting no change. Against internal photoemission, the conduction edges of insulators other than silica lay 0.5 eV too low on silicon, on average, and 0.5 eV too high on germanium. Barriers for holes were 0.7 eV too high on average, and Al₂O₃'s and HfO₂'s on silicon 0.9 to 2.3 eV too high. Nine of the alloy channels weren't compared, SiGe among them. The channel's gap, which the barrier for electrons subtracts, is unchecked, as are the density, the permittivity and the bonds.", "properties": {}}, "caveats": ["The potential feels no long-range field, and it sets where the ions near the interface end up, and so the interface's dipole. Melting eight pairs again in r²SCAN moved their mean barriers by up to 0.7 eV, and the standard errors leave that out.", "A stack has a gap if r²SCAN gives it over 0.3 eV at its one k-point. The others are averaged in, and the mean is unsound if they are the majority.", "By our own rule, a cell is partly crystallised if its cations' strongest Bragg peak is over half a perfect crystal's. Glassy ones have 0.15 to 0.4 of it, and some lie between.", "The hybrid's gaps of these glasses can miss those of real films by about 2 eV either way. Silica's is 9.9 eV against a measured 8.9 (Afanas'ev and Stesmans, 2000)."], "this_stack": {"electron_barrier_ev": 0.476, "hole_barrier_ev": 1.691, "r2scan_gap_at_one_k_point_ev": 1.901}, "mean_of_all_stacks": {"electron_barrier_ev": 0.471, "hole_barrier_ev": 1.696, "percent_with_a_gap": 100.0}, "partly_crystallised": false, "strongest_bragg_peak_of_the_cations": 0.237, "mean_atom_of_the_channel_faces": {"bonds_to_insulator_anions": 1.875, "bonds_to_insulator_cations": 0.0, "bonds_along_the_face": 0.0, "share_with_under_four_bonds": 0.125}, "largest_force_left_ev_angstrom": 0.083, "quench_ps": 13.8, "structure_from_learned_potential": {"lattice_angstrom": [[10.9, 0.0, 0.0], [0.0, 10.9, 0.0], [0.0, 0.0, 38.013]], "sites_fractional": [["Ga", 0.0197, 0.0235, 0.3556], ["Ga", 0.2423, 0.2338, 0.3533], ["Ga", 0.0457, 0.536, 0.366], ["Ga", 0.2609, 0.7565, 0.3562], ["Ga", 0.4807, 0.9738, 0.3611], ["Ga", 0.7565, 0.261, 0.3506], ["Ga", 0.4514, 0.4609, 0.3615], ["Ga", 0.7928, 0.8136, 0.3654], ["P", 0.1232, 0.3824, 0.3243], ["P", 0.3773, 0.1126, 0.3219], ["P", 0.1296, 0.8798, 0.322], ["P", 0.3785, 0.6187, 0.3231], ["P", 0.6121, 0.3771, 0.3219], ["P", 0.8805, 0.1306, 0.3201], ["P", 0.6329, 0.8789, 0.3256], ["P", 0.8841, 0.6377, 0.3298], ["Ga", 0.0049, 0.2597, 0.286], ["Ga", 0.2508, 0.9993, 0.2854], ["Ga", 0.0012, 0.7514, 0.2879], ["Ga", 0.2499, 0.5004, 0.2868], ["Ga", 0.4972, 0.2449, 0.286], ["Ga", 0.748, 0.0008, 0.2865], ["Ga", 0.5071, 0.7489, 0.2885], ["Ga", 0.7531, 0.5075, 0.2889], ["P", 0.125, 0.125, 0.2509], ["P", 0.375, 0.375, 0.2509], ["P", 0.125, 0.625, 0.2509], ["P", 0.375, 0.875, 0.2509], ["P", 0.625, 0.125, 0.2509], ["P", 0.875, 0.375, 0.2509], ["P", 0.625, 0.625, 0.2509], ["P", 0.875, 0.875, 0.2509], ["Ga", 0.0, 0.0, 0.2151], ["Ga", 0.25, 0.25, 0.2151], ["Ga", 0.0, 0.5, 0.2151], ["Ga", 0.25, 0.75, 0.2151], ["Ga", 0.5, 0.0, 0.2151], ["Ga", 0.75, 0.25, 0.2151], ["Ga", 0.5, 0.5, 0.2151], ["Ga", 0.75, 0.75, 0.2151], ["P", 0.125, 0.375, 0.1792], ["P", 0.375, 0.125, 0.1792], ["P", 0.125, 0.875, 0.1792], ["P", 0.375, 0.625, 0.1792], ["P", 0.625, 0.375, 0.1792], ["P", 0.875, 0.125, 0.1792], ["P", 0.625, 0.875, 0.1792], ["P", 0.875, 0.625, 0.1792], ["Ga", 0.0, 0.25, 0.1434], ["Ga", 0.25, 0.0, 0.1434], ["Ga", 0.0, 0.75, 0.1434], ["Ga", 0.25, 0.5, 0.1434], ["Ga", 0.5, 0.25, 0.1434], ["Ga", 0.75, 0.0, 0.1434], ["Ga", 0.5, 0.75, 0.1434], ["Ga", 0.75, 0.5, 0.1434], ["P", 0.125, 0.125, 0.1075], ["P", 0.375, 0.375, 0.1075], ["P", 0.125, 0.625, 0.1075], ["P", 0.375, 0.875, 0.1075], ["P", 0.625, 0.125, 0.1075], ["P", 0.875, 0.375, 0.1075], ["P", 0.625, 0.625, 0.1075], ["P", 0.875, 0.875, 0.1075], ["Ga", 0.998, 0.0004, 0.072], ["Ga", 0.2541, 0.2478, 0.0722], ["Ga", 0.0051, 0.4933, 0.0711], ["Ga", 0.2543, 0.7455, 0.0722], ["Ga", 0.5053, 0.9972, 0.0718], ["Ga", 0.7595, 0.2444, 0.0711], ["Ga", 0.5012, 0.502, 0.0697], ["Ga", 0.7498, 0.7482, 0.0714], ["P", 0.1266, 0.3616, 0.0347], ["P", 0.3865, 0.1281, 0.037], ["P", 0.125, 0.871, 0.0398], ["P", 0.3744, 0.6296, 0.0331], ["P", 0.6353, 0.3685, 0.0352], ["P", 0.8831, 0.1235, 0.0325], ["P", 0.6286, 0.8735, 0.0341], ["P", 0.8826, 0.6242, 0.0346], ["Ga", 0.0402, 0.2106, 0.9947], ["Ga", 0.2504, 0.0011, 0.0081], ["Ga", 0.0035, 0.7626, 0.0002], ["Ga", 0.2694, 0.4695, 0.0017], ["Ga", 0.5025, 0.255, 0.9982], ["Ga", 0.7732, 0.9819, 0.9981], ["Ga", 0.4731, 0.7853, 0.998], ["Ga", 0.7555, 0.4957, 0.0017], ["O", 0.8564, 0.3842, 0.5175], ["O", 0.6766, 0.0843, 0.5483], ["Nb", 0.051, 0.7898, 0.7667], ["Sr", 0.0368, 0.5812, 0.6728], ["O", 0.7065, 0.188, 0.4651], ["O", 0.3646, 0.2045, 0.4622], ["Sr", 0.3597, 0.7956, 0.5131], ["O", 0.5026, 0.734, 0.743], ["O", 0.5185, 0.7611, 0.9517], ["O", 0.8228, 0.5342, 0.8254], ["O", 0.9253, 0.3923, 0.8845], ["O", 0.5303, 0.2025, 0.8086], ["Nb", 0.4239, 0.5231, 0.6619], ["Sr", 0.2912, 0.694, 0.9388], ["O", 0.0418, 0.4796, 0.6126], ["O", 0.951, 0.3212, 0.7749], ["O", 0.3719, 0.6343, 0.4697], ["O", 0.3743, 0.8509, 0.3826], ["Sr", 0.6944, 0.41, 0.6599], ["O", 0.0111, 0.8488, 0.8575], ["Sr", 0.2687, 0.9081, 0.8415], ["Sr", 0.3529, 0.9908, 0.4388], ["O", 0.5155, 0.5146, 0.7917], ["O", 0.2732, 0.8686, 0.9022], ["Sr", 0.3609, 0.4808, 0.8431], ["O", 0.4867, 0.5493, 0.8889], ["Sr", 0.0461, 0.8518, 0.5208], ["O", 0.538, 0.5033, 0.4001], ["O", 0.8284, 0.5147, 0.703], ["O", 0.5427, 0.6389, 0.65], ["Sr", 0.7405, 0.761, 0.9475], ["O", 0.0681, 0.7542, 0.7194], ["Sr", 0.8832, 0.3248, 0.4485], ["Sr", 0.7605, 0.5397, 0.4], ["Sr", 0.8076, 0.7549, 0.8314], ["O", 0.5024, 0.7985, 0.5619], ["O", 0.2273, 0.9345, 0.5481], ["O", 0.1321, 0.1276, 0.3807], ["O", 0.5313, 0.0539, 0.4005], ["Sr", 0.0293, 0.5732, 0.8534], ["O", 0.1242, 0.1023, 0.8444], ["O", 0.873, 0.0621, 0.8175], ["Sr", 0.0129, 0.979, 0.4411], ["O", 0.986, 0.7447, 0.6368], ["O", 0.1876, 0.4697, 0.8798], ["O", 0.8983, 0.8788, 0.9812], ["Sr", 0.2604, 0.3394, 0.5934], ["Sr", 0.1723, 0.6666, 0.5968], ["Sr", 0.6698, 0.702, 0.7012], ["O", 0.3588, 0.7103, 0.8192], ["O", 0.9778, 0.2765, 0.955], ["O", 0.661, 0.2559, 0.8752], ["O", 0.1611, 0.4468, 0.4778], ["O", 0.7472, 0.8984, 0.6967], ["O", 0.7208, 0.6327, 0.5359], ["O", 0.7602, 0.3045, 0.3949], ["O", 0.0788, 0.2518, 0.5598], ["O", 0.4107, 0.3903, 0.9904], ["Sr", 0.6536, 0.0803, 0.6703], ["O", 0.7169, 0.7624, 0.4056], ["O", 0.0351, 0.1722, 0.4676], ["O", 0.7003, 0.0005, 0.9552], ["O", 0.5767, 0.4047, 0.5258], ["Sr", 0.7003, 0.9777, 0.4396], ["O", 0.8138, 0.2272, 0.6528], ["O", 0.3035, 0.5254, 0.5603], ["O", 0.7325, 0.7208, 0.8886], ["Sr", 0.7755, 0.1981, 0.9314], ["Sr", 0.8972, 0.529, 0.7654], ["Sr", 0.5317, 0.1567, 0.5049], ["Sr", 0.871, 0.6273, 0.5925], ["O", 0.1394, 0.9198, 0.7865], ["O", 0.5215, 0.9162, 0.477], ["Sr", 0.08, 0.9277, 0.9344], ["Sr", 0.5325, 0.5878, 0.5793], ["Sr", 0.0727, 0.1358, 0.7758], ["O", 0.3464, 0.8929, 0.9826], ["O", 0.4527, 0.4145, 0.6254], ["O", 0.0735, 0.6455, 0.792], ["O", 0.7194, 0.5056, 0.463], ["O", 0.5401, 0.2154, 0.9529], ["O", 0.0683, 0.715, 0.9577], ["O", 0.2222, 0.4893, 0.9562], ["O", 0.8642, 0.9359, 0.4884], ["O", 0.6049, 0.7786, 0.814], ["O", 0.4887, 0.4463, 0.7015], ["Sr", 0.4145, 0.9916, 0.5851], ["O", 0.3469, 0.3365, 0.3805], ["Sr", 0.0649, 0.4598, 0.5327], ["Sr", 0.5077, 0.7015, 0.4271], ["O", 0.881, 0.8032, 0.7713], ["Sr", 0.1071, 0.2721, 0.8945], ["Nb", 0.7191, 0.4844, 0.5114], ["O", 0.0252, 0.6688, 0.5493], ["Sr", 0.9574, 0.9065, 0.6806], ["O", 0.7315, 0.4473, 0.5991], ["Nb", 0.9802, 0.0155, 0.8531], ["Sr", 0.2039, 0.1385, 0.5208], ["Sr", 0.542, 0.3261, 0.7537], ["Sr", 0.8558, 0.1435, 0.5142], ["O", 0.9053, 0.9332, 0.3832], ["Sr", 0.7113, 0.5021, 0.8868], ["O", 0.3846, 0.205, 0.5537], ["O", 0.7714, 0.5203, 0.9557], ["Sr", 0.3651, 0.4485, 0.5022], ["O", 0.68, 0.192, 0.7276], ["Sr", 0.1849, 0.2956, 0.4346], ["Sr", 0.8328, 0.3078, 0.8294], ["O", 0.9415, 0.0748, 0.8973], ["Sr", 0.4061, 0.3915, 0.9271], ["Sr", 0.9164, 0.306, 0.601], ["Sr", 0.6749, 0.8671, 0.5273], ["Nb", 0.494, 0.6846, 0.7888], ["Sr", 0.1661, 0.6382, 0.4465], ["O", 0.1748, 0.8614, 0.4659], ["Sr", 0.5202, 0.7639, 0.8778], ["Sr", 0.5467, 0.2714, 0.4209], ["O", 0.2626, 0.5754, 0.6587], ["O", 0.1633, 0.6499, 0.3818], ["Sr", 0.8805, 0.2605, 0.7132], ["O", 0.1507, 0.091, 0.9775], ["O", 0.3835, 0.2642, 0.8724], ["O", 0.5065, 0.1139, 0.6282], ["O", 0.9865, 0.4795, 0.4077], ["Sr", 0.0059, 0.4936, 0.9433], ["Nb", 0.5201, 0.1793, 0.8563], ["Sr", 0.4775, 0.002, 0.9385], ["Sr", 0.5836, 0.253, 0.5861], ["O", 0.4989, 0.0152, 0.8704], ["O", 0.9623, 0.062, 0.7288], ["Sr", 0.7669, 0.9984, 0.7542]]}, "structure_after_r2scan": {"lattice_angstrom": [[10.9, 0.0, 0.0], [0.0, 10.9, 0.0], [0.0, 0.0, 38.013]], "sites_fractional": [["Ga", 0.0163, 0.0198, 0.3559], ["Ga", 0.239, 0.2314, 0.353], ["Ga", 0.0357, 0.5325, 0.3649], ["Ga", 0.2535, 0.7512, 0.3557], ["Ga", 0.4715, 0.9709, 0.3611], ["Ga", 0.7506, 0.2591, 0.3519], ["Ga", 0.4465, 0.459, 0.361], ["Ga", 0.7844, 0.8101, 0.3655], ["P", 0.1199, 0.3806, 0.324], ["P", 0.3742, 0.1115, 0.3213], ["P", 0.1264, 0.8783, 0.3217], ["P", 0.3753, 0.6174, 0.3227], ["P", 0.6095, 0.3761, 0.3219], ["P", 0.8775, 0.1308, 0.3209], ["P", 0.6279, 0.8792, 0.3256], ["P", 0.8787, 0.637, 0.3292], ["Ga", 0.0023, 0.2575, 0.286], ["Ga", 0.2485, 0.9973, 0.2851], ["Ga", 0.9988, 0.7498, 0.2878], ["Ga", 0.2479, 0.4983, 0.2867], ["Ga", 0.4962, 0.2437, 0.286], ["Ga", 0.7467, 0.0003, 0.2869], ["Ga", 0.5051, 0.7478, 0.2885], ["Ga", 0.7513, 0.506, 0.2892], ["P", 0.125, 0.125, 0.2509], ["P", 0.375, 0.375, 0.2509], ["P", 0.125, 0.625, 0.2509], ["P", 0.375, 0.875, 0.2509], ["P", 0.625, 0.125, 0.2509], ["P", 0.875, 0.375, 0.2509], ["P", 0.625, 0.625, 0.2509], ["P", 0.875, 0.875, 0.2509], ["Ga", 0.0, 0.0, 0.2151], ["Ga", 0.25, 0.25, 0.2151], ["Ga", 0.0, 0.5, 0.2151], ["Ga", 0.25, 0.75, 0.2151], ["Ga", 0.5, 0.0, 0.2151], ["Ga", 0.75, 0.25, 0.2151], ["Ga", 0.5, 0.5, 0.2151], ["Ga", 0.75, 0.75, 0.2151], ["P", 0.125, 0.375, 0.1792], ["P", 0.375, 0.125, 0.1792], ["P", 0.125, 0.875, 0.1792], ["P", 0.375, 0.625, 0.1792], ["P", 0.625, 0.375, 0.1792], ["P", 0.875, 0.125, 0.1792], ["P", 0.625, 0.875, 0.1792], ["P", 0.875, 0.625, 0.1792], ["Ga", 0.0, 0.25, 0.1434], ["Ga", 0.25, 0.0, 0.1434], ["Ga", 0.0, 0.75, 0.1434], ["Ga", 0.25, 0.5, 0.1434], ["Ga", 0.5, 0.25, 0.1434], ["Ga", 0.75, 0.0, 0.1434], ["Ga", 0.5, 0.75, 0.1434], ["Ga", 0.75, 0.5, 0.1434], ["P", 0.125, 0.125, 0.1075], ["P", 0.375, 0.375, 0.1075], ["P", 0.125, 0.625, 0.1075], ["P", 0.375, 0.875, 0.1075], ["P", 0.625, 0.125, 0.1075], ["P", 0.875, 0.375, 0.1075], ["P", 0.625, 0.625, 0.1075], ["P", 0.875, 0.875, 0.1075], ["Ga", 0.996, 0.002, 0.0721], ["Ga", 0.2516, 0.2492, 0.0723], ["Ga", 0.0029, 0.4941, 0.0712], ["Ga", 0.2514, 0.7486, 0.0724], ["Ga", 0.5031, 0.9988, 0.0718], ["Ga", 0.7579, 0.2465, 0.0711], ["Ga", 0.4996, 0.5039, 0.0699], ["Ga", 0.7478, 0.7493, 0.0712], ["P", 0.1215, 0.3611, 0.035], ["P", 0.3819, 0.1285, 0.0369], ["P", 0.1204, 0.8717, 0.0396], ["P", 0.3712, 0.6322, 0.0337], ["P", 0.6335, 0.3718, 0.0355], ["P", 0.8809, 0.1252, 0.0328], ["P", 0.6248, 0.875, 0.0342], ["P", 0.8789, 0.6235, 0.0348], ["Ga", 0.0336, 0.214, 0.9936], ["Ga", 0.243, 0.0035, 0.0074], ["Ga", 0.9958, 0.7624, 0.0003], ["Ga", 0.2627, 0.4743, 0.0033], ["Ga", 0.4964, 0.2623, 0.9998], ["Ga", 0.7705, 0.9843, 0.9984], ["Ga", 0.4665, 0.7878, 0.9982], ["Ga", 0.7514, 0.4987, 0.0006], ["O", 0.8169, 0.3752, 0.5235], ["O", 0.6351, 0.0764, 0.5483], ["Nb", 0.9859, 0.7774, 0.7624], ["Sr", 0.9783, 0.569, 0.6707], ["O", 0.6791, 0.1819, 0.4662], ["O", 0.3355, 0.2006, 0.4603], ["Sr", 0.3204, 0.7891, 0.5101], ["O", 0.467, 0.7198, 0.7445], ["O", 0.5123, 0.7667, 0.9519], ["O", 0.7641, 0.5207, 0.8243], ["O", 0.8758, 0.3563, 0.8797], ["O", 0.5203, 0.1938, 0.8108], ["Nb", 0.3685, 0.512, 0.6622], ["Sr", 0.2835, 0.6918, 0.94], ["O", 0.9888, 0.472, 0.6099], ["O", 0.8902, 0.3095, 0.7731], ["O", 0.3418, 0.6209, 0.4686], ["O", 0.3658, 0.8469, 0.3819], ["Sr", 0.636, 0.3996, 0.6581], ["O", 0.9626, 0.8386, 0.8556], ["Sr", 0.1891, 0.8598, 0.8381], ["Sr", 0.3222, 0.9897, 0.4356], ["O", 0.4679, 0.4961, 0.7931], ["O", 0.2436, 0.8474, 0.8981], ["Sr", 0.3145, 0.4789, 0.8474], ["O", 0.4394, 0.5529, 0.893], ["Sr", 0.0093, 0.843, 0.5212], ["O", 0.5285, 0.5022, 0.4002], ["O", 0.7726, 0.5028, 0.7006], ["O", 0.4809, 0.6335, 0.6504], ["Sr", 0.7324, 0.7649, 0.9457], ["O", 0.0049, 0.741, 0.7155], ["Sr", 0.8618, 0.3202, 0.451], ["Sr", 0.7488, 0.5384, 0.4014], ["Sr", 0.7599, 0.7429, 0.8294], ["O", 0.4581, 0.7904, 0.5605], ["O", 0.1903, 0.9306, 0.5453], ["O", 0.1311, 0.1234, 0.3799], ["O", 0.5116, 0.0543, 0.4007], ["Sr", 0.9719, 0.5291, 0.847], ["O", 0.0735, 0.0827, 0.8421], ["O", 0.8192, 0.0531, 0.8193], ["Sr", 0.9777, 0.9653, 0.4425], ["O", 0.9352, 0.7362, 0.6346], ["O", 0.1334, 0.4601, 0.8822], ["O", 0.891, 0.8783, 0.9813], ["Sr", 0.2193, 0.3203, 0.5933], ["Sr", 0.1266, 0.6521, 0.5975], ["Sr", 0.6191, 0.6932, 0.6992], ["O", 0.2987, 0.6855, 0.8145], ["O", 0.9693, 0.2805, 0.9541], ["O", 0.6107, 0.2681, 0.8792], ["O", 0.1208, 0.4343, 0.4777], ["O", 0.6915, 0.8907, 0.6935], ["O", 0.6774, 0.6252, 0.5355], ["O", 0.7481, 0.3002, 0.3963], ["O", 0.0369, 0.2388, 0.5597], ["O", 0.4029, 0.3955, 0.9913], ["Sr", 0.5963, 0.071, 0.6673], ["O", 0.7052, 0.7612, 0.4054], ["O", 0.0073, 0.1611, 0.4663], ["O", 0.6969, 0.0082, 0.9561], ["O", 0.5384, 0.3929, 0.5229], ["Sr", 0.6695, 0.9716, 0.4406], ["O", 0.7558, 0.2191, 0.6494], ["O", 0.2575, 0.5106, 0.5603], ["O", 0.6978, 0.7161, 0.8877], ["Sr", 0.7605, 0.2101, 0.9305], ["Sr", 0.8314, 0.5151, 0.7631], ["Sr", 0.4955, 0.1519, 0.5038], ["Sr", 0.8247, 0.6194, 0.5904], ["O", 0.0793, 0.9041, 0.7812], ["O", 0.4877, 0.9056, 0.4749], ["Sr", 0.0685, 0.9251, 0.9344], ["Sr", 0.4837, 0.5804, 0.5795], ["Sr", 0.0078, 0.1199, 0.7757], ["O", 0.3388, 0.8938, 0.9824], ["O", 0.4042, 0.4061, 0.6256], ["O", 0.007, 0.6351, 0.789], ["O", 0.7032, 0.4974, 0.4643], ["O", 0.5304, 0.2217, 0.9544], ["O", 0.0587, 0.7155, 0.9578], ["O", 0.211, 0.4922, 0.9582], ["O", 0.827, 0.9292, 0.4899], ["O", 0.5493, 0.7581, 0.8177], ["O", 0.4322, 0.4352, 0.7019], ["Sr", 0.3685, 0.9829, 0.5825], ["O", 0.3412, 0.3355, 0.3796], ["Sr", 0.0305, 0.4519, 0.5343], ["Sr", 0.4858, 0.6956, 0.4284], ["O", 0.8163, 0.7933, 0.7678], ["Sr", 0.0661, 0.2533, 0.8923], ["Nb", 0.6831, 0.475, 0.5124], ["O", 0.986, 0.6604, 0.5492], ["Sr", 0.9018, 0.8983, 0.6772], ["O", 0.6763, 0.4444, 0.5982], ["Nb", 0.9287, 0.0052, 0.8542], ["Sr", 0.1629, 0.133, 0.5187], ["Sr", 0.4894, 0.3122, 0.7537], ["Sr", 0.8174, 0.1341, 0.5156], ["O", 0.9007, 0.9266, 0.3819], ["Sr", 0.6682, 0.4999, 0.8886], ["O", 0.3443, 0.2004, 0.5511], ["O", 0.7628, 0.5228, 0.9546], ["Sr", 0.3258, 0.4358, 0.5022], ["O", 0.6232, 0.1817, 0.7247], ["Sr", 0.1567, 0.2896, 0.4325], ["Sr", 0.7611, 0.2905, 0.8264], ["O", 0.9101, 0.0632, 0.8997], ["Sr", 0.3771, 0.3777, 0.9287], ["Sr", 0.8631, 0.3, 0.5977], ["Sr", 0.6336, 0.8582, 0.5273], ["Nb", 0.446, 0.6655, 0.7895], ["Sr", 0.1355, 0.6261, 0.4452], ["O", 0.1425, 0.8488, 0.4651], ["Sr", 0.4841, 0.7725, 0.8803], ["Sr", 0.5283, 0.2714, 0.4214], ["O", 0.2054, 0.5567, 0.6586], ["O", 0.1539, 0.6453, 0.3807], ["Sr", 0.8243, 0.2477, 0.7104], ["O", 0.1428, 0.0927, 0.9766], ["O", 0.3409, 0.2563, 0.8712], ["O", 0.4473, 0.1131, 0.6261], ["O", 0.9759, 0.4752, 0.4066], ["Sr", 0.0048, 0.4993, 0.9401], ["Nb", 0.4862, 0.1765, 0.8584], ["Sr", 0.4823, 0.01, 0.9426], ["Sr", 0.5377, 0.2457, 0.585], ["O", 0.4915, 0.0188, 0.8767], ["O", 0.9019, 0.0499, 0.7271], ["Sr", 0.7053, 0.9878, 0.7513]]}, "definitions": "The barrier for holes is the channel's valence edge less the insulator's, and that for electrons is the insulator's conduction edge less the channel's. By our own rule, the glass's valence edge passes over one filled level for every 20 anions, which in oxides usually puts it 0.2 to 0.7 eV under the highest, and with nitrogen can put it further. Its conduction edge passes over up to as many empty levels that are spread over fewer than ten atoms.", "run_times": ["r²SCAN and HSE06 on the channel's crystal in our DFT code (8 atoms): 15 s on 16 vCPUs (AMD EPYC).", "melt, quench and vibrations of the glass with PET-MAD, 6 runs (94 atoms): 1,739 to 2,631 s each on 4 vCPUs (AMD EPYC).", "r²SCAN relaxation of the glass in our DFT code, 6 runs (94 atoms): 145 to 549 s each on 16 vCPUs (AMD EPYC, Intel Xeon).", "levels of the glass in our DFT code, once with HSE06 and twice with dielectric-dependent PBE0, 6 runs (94 atoms): 224 to 423 s each on 16 vCPUs (AMD EPYC, Intel Xeon).", "melt and quench of the insulator on the channel with PET-MAD, 10 runs (219 atoms): 458 to 4,685 s each on 16 vCPUs (AMD EPYC, Intel Xeon).", "r²SCAN relaxation of the stack in our DFT code, 10 runs (219 atoms): 253 to 476 s each on 16 vCPUs (AMD EPYC, Intel Xeon)."]}